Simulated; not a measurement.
{"formula": "Ba5Bi2OS", "space_group": "P4/mmm", "property": "orbital make-up of the electronic states", "method": {"name": "r²SCAN+rVV10, with Löwdin's projections of the states", "program": "our DFT code", "known_error": "In our tests on 61 crystals, our DFT code and VASP agreed within 0.05 eV on a centre and 1 point on a share nine times in ten, but another choice of orbitals often changes a share by 10 to 60% of itself, and typically moves a centre by 0.1 eV, or by 0.3 for an early metal's d and 0.7 for a metal's p."}, "notes": ["Our DFT code projects the states on free atoms' orbitals, made orthogonal by Löwdin's method, and our own script averages over energy, so counts and shares are approximate.", "A shell's centre is the mean energy of the middle 80% of its filled states, over all its element's atoms, and its marks are the means around their 10% and 90% points. Its count includes its share of the bonds, so a formally empty shell has one too.", "What a shell has below the lowest energy that is counted, as in the 2s bands of N, O and F, is left out, so its count can be short.", "Energies are from the valence-band top, and states are counted down to −12 eV, or −17 for Ba 5p and Bi 6s. A shell may have gaps between its marks, so its centre is a mean and needn't be a level. Weight in a distant band can pull a mark far out, and the centre too.", "The shares of the highest filled and the lowest empty state are means over any states that are degenerate with them. Those within 0.3 eV can differ, since a flatter band nearby can outweigh that state.", "The rest of the states lies in shells that aren't named, such as most elements' outer s, or in no orbital, as between the atoms. Most metals' empty p shells aren't projected on, so their neighbours' counts and shares take in part of that weight.", "The empty d shell of Ba is projected on for the shares, and not for the counts.", "The d shell of Ba is wide enough to take in part of the neighbours' states, so its weight in the filled states can be too high.", "These states are calculated without spin–orbit coupling, which would split Ba 5p and Bi 6p, and could mix or swap the make-up of the band edges.", "The remaining notes are on the crystal's structure and ground state.", "The ground state's two gaps alone don't show whether spin–orbit coupling has inverted the bands.", "Without spin–orbit coupling, the gap in r²SCAN+rVV10 of a compound of Pb, Bi or Po can be far wider than the real one, as it is in PbTe and Bi₂Te₃.", "With spin–orbit coupling a gap in r²SCAN+rVV10 is usually too narrow, unless the bands are inverted, so it needn't be nearer the real one than the gap without."], "values": {"filled_shells": {"Ba 5p": {"electrons_per_atom": 5.9, "centre_eV": -13.62, "lower_mark_eV": -14.3, "upper_mark_eV": -12.7}, "Bi 6s": {"electrons_per_atom": 1.8, "centre_eV": -9.6, "lower_mark_eV": -10.1, "upper_mark_eV": -9.5}, "Bi 6p": {"electrons_per_atom": 4.8, "centre_eV": -1.12, "lower_mark_eV": -1.7, "upper_mark_eV": -0.6}, "O 2p": {"electrons_per_atom": 5.3, "centre_eV": -2.95, "lower_mark_eV": -3.6, "upper_mark_eV": -2.0}, "S 3p": {"electrons_per_atom": 5.4, "centre_eV": -2.49, "lower_mark_eV": -2.9, "upper_mark_eV": -2.2}}, "shares_within_0.3_eV_of_the_valence_band_top_percent": {"Bi 6p": 83, "Ba 5d": 12, "the rest": 5}, "shares_within_0.3_eV_of_the_conduction_band_bottom_percent": {"Ba 5d": 93, "Bi 6p": 3, "S 3p": 1, "the rest": 3}, "shares_of_the_highest_filled_state_percent": {"Bi 6p": 93, "Ba 5d": 3, "the rest": 4}, "shares_of_the_lowest_empty_state_percent": {"Ba 5d": 97, "the rest": 3}}, "structure": {"cell": {"a": 5.168, "c": 12.419}, "sites": [["Ba", "1a", 0, 0, 0], ["Ba", "2e", 0, 0.5, 0.5], ["Ba", "2h", 0.5, 0.5, 0.2436], ["Bi", "2g", 0, 0, 0.2889], ["O", "1d", 0.5, 0.5, 0.5], ["S", "1c", 0.5, 0.5, 0]], "relaxed_in": "r²SCAN+rVV10", "starting_structure": "a calculated one from the Alexandria database"}, "ground_state": {"method": "r²SCAN+rVV10", "program": "our DFT code", "energy_above_hull_meV_per_atom": 73, "magnetic_order": "none"}, "notes_on_the_results": {"notes": ["The highest energy at which Ba 5p holds most of the states is −12.49 eV, and the next band begins 0.60 eV above that."]}, "run_times": {"this_property": ["Our DFT code, r²SCAN+rVV10 single point with density of states, 2 runs (9 atoms, 108 k-points, 605-point k-mesh for the density of states): 16 to 18 s each on 16 vCPUs (AMD EPYC).", "Of these, the runs added for the analysis of the shells (methods run: r²SCAN+rVV10) used 4.8 vCPU-minutes.", "Of these, the runs added for the analysis of the band edges (methods run: r²SCAN+rVV10) used 4.3 vCPU-minutes.", "A calculation may also rest on runs that weren't added for it."]}}